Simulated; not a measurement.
{"formula": "Rb2Sm2ZrSe6", "space_group": "C2/m", "property": "refractive index and optical absorption", "method": {"name": "r²SCAN+rVV10 by independent particles, moved to HSE06's gap, without excitons, local fields, phonons or spin–orbit coupling", "program": "our DFT code", "known_error": "We have no test with 4f electrons held in the core, and in our tests on 54 other crystals with direct gaps over 1.2 eV, it missed the refractive index measured below the gap by 3% on average."}, "notes": ["The 4f electrons of Sm are held in the core, so every transition from or to them is missing, and the real crystal can absorb light below these onsets.", "The onsets share the error of HSE06's gap. In our tests on six semiconductors with 4f electrons in the core, HSE06's gap was narrower than the measured one, mostly an edge of absorption, by 0.35 eV on average and by up to 0.6.", "Coordinates of k are in the reciprocal axes of the conventional cell.", "The remaining notes are on the crystal's structure and ground state.", "Sm is calculated as trivalent, with its 4f electrons held in the core, so their moment and levels are left out. Its PAW file is pslibrary's, regenerated with an added f projector that was set by agreement with VASP.", "Sm's empty 4f level may really lie below the conduction band, and narrow the gap.", "The gap in r²SCAN+rVV10 is typically 20 to 30% too narrow, by our tests."], "structure": {"cell": {"a": 7.153, "b": 12.296, "c": 8.41, "beta": 107.07}, "sites": [["Rb", "4g", 0, 0.1719, 0], ["Sm", "4h", 0, 0.3333, 0.5], ["Zr", "2c", 0, 0, 0.5], ["Se", "4i", 0.2452, 0, 0.3061], ["Se", "8j", 0.225, 0.1561, 0.6953]], "relaxed_in": "r²SCAN+rVV10", "starting_structure": "a calculated one from the Alexandria database"}, "values": {"refractive_index_at_long_wavelengths": 2.38, "electronic_permittivity": 5.68, "refractive_index_at_589_nm": 2.63, "refractive_index_at_589_nm_by_polarisation": {"perpendicular to the ab plane": 2.4, "along a": 2.74, "along b": 2.75}, "birefringence_at_long_wavelengths": 0.219, "birefringence_at_589_nm": 0.359, "abbe_number": null, "onset_of_direct_absorption_at_1_per_μm_eV": 2.86, "onset_above_band_gap_eV": 0.64, "onset_of_direct_absorption_at_10_per_μm_eV": 2.95, "direct_absorption_at_589_nm_per_μm": 0, "efficiency_of_an_ideal_solar_cell_0.5_μm_thick_by_direct_absorption_percent": 5.0}, "ground_state": {"method": "r²SCAN+rVV10", "program": "our DFT code", "energy_above_hull_meV_per_atom": 13, "magnetic_order_without_4f_moments": "none"}, "notes_on_the_results": {"notes": ["Every transition is moved up by 0.52 eV, which makes the least direct gap 2.63 eV, as in HSE06. The band gap in HSE06 is 2.22 eV, and without phonons nothing is absorbed between the two.", "The transition across r²SCAN+rVV10's least direct gap, at the zone-boundary point k = (0, 1, 0), is forbidden or nearly so: its Kane energy 2|p|²/m is under 0.01 eV. The first transition at that point whose mean Kane energy is 1 eV or more lies 0.34 eV higher.", "Some polarisation reaches 1 per μm at 2.84 eV, and at 2.94 eV all of them do, a spread of 0.10 eV. The first polarisation lies along b and the last perpendicular to the ab plane, 90° apart.", "Up to 10 eV, the mean ε₂, smoothed by 0.1 eV, has peaks of 9.9 at 3.2 eV, 5.0 at 4.4 eV and 7.5 at 6.3 eV.", "The mean index rises by 0.3032 from 656 to 486 nm, for an Abbe number of 5.4, which doesn't count, since the crystal absorbs at or near those wavelengths.", "Sunlight (AM1.5G) offers 10.3 mA/cm² above the band gap of 2.22 eV, of which a film 500 nm thick on a mirror, with no reflection at its front, absorbs 2.9 by direct transitions. With only the radiative loss of a perfect absorber with that gap, a film's efficiency would be 5.0%. With so indirect a gap a real film also absorbs with a phonon's help, as silicon does, and could be far more efficient."]}, "run_times": {"this_property": ["Our DFT code, HSE06 single point with band energies (11 atoms, 30 k-points, bands at 5 k-points): 1.9 min on 16 vCPUs (AMD EPYC).", "Our DFT code, r²SCAN+rVV10 single point with independent-particle optics (11 atoms, 48 k-points, 151 bands, k·p interpolation between the k-points): 65 s on 4 vCPUs (AMD EPYC).", "Our DFT code, r²SCAN+rVV10 single point with independent-particle optics (11 atoms, 48 k-points, 1 k-point for the optics, 37 empty bands): 22 s on 4 vCPUs (AMD EPYC).", "Together these used 37 vCPU-minutes."]}}